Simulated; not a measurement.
{"formula": "Rb2Np2S5", "space_group": "Cmce", "property": "electric field gradients and quadrupole couplings", "method": {"name": "r²SCAN+rVV10", "program": "dft", "known_error": "In our tests on 74 crystals, none a known magnet or with a U, 83 quadrupole couplings lay typically 10% from the measured ones, but small ones can be far off, and in four salts with nearly degenerate d orbitals Fe's Mössbauer splittings were mostly 1.6 to 3 times too large."}, "notes": ["The gradients are for atoms at rest. Vzz is the tensor's principal value of largest size. A coupling is the size of eQVzz/h, for the isotope's tabulated quadrupole moment Q (Stone, IAEA, INDC(NDS)-0833, 2021). A site's number counts its element's sites in the structure's order.", "Spin–orbit coupling is left out, which can move the gradients at and beside Np. In our tests it moved some heavy elements' by next to nothing, and Bi's in Bi₂Se₃ by over half.", "The gradients are those of the magnetic state, whose order, uneven filling of the orbitals or slight distortion can give a site a gradient or an asymmetry that the structure's symmetry forbids. Where it makes a site's atoms differ, the largest is given. An NQR line leaves out the hyperfine field of that order, which would split it.", "The remaining notes are on the crystal's structure and ground state.", "A partly filled 5f shell has several states in r²SCAN, and a calculation can end in one that is up to 0.1 eV per atom above the lowest, with another gap and another ranking of the magnetic orders.", "The ground state's moments on neptunium are the spins alone, without the orbital moments that spin–orbit coupling brings. The real moments on neptunium, and their order, may be quite different, or they may vanish.", "r²SCAN puts the filled 5f levels of neptunium too high and the empty ones too low, which can close a gap, and then makes its magnetic order unreliable.", "r²SCAN+rVV10 can give a metal moments that are too large, or that the real one lacks, and can choose the wrong order."], "caution": "Some of these results are doubtful; see the notes after them.", "structure": {"cell": {"a": 15.782, "b": 7.658, "c": 7.662}, "sites": [["Rb", "8d", 0.2076, 0, 0], ["Np", "8f", 0, 0.1617, 0.3381], ["S", "4a", 0, 0, 0], ["S", "16g", 0.107, 0.1441, 0.6439]], "relaxed_in": "r²SCAN+rVV10", "starting_structure": "a calculated one from the Open Quantum Materials Database"}, "values": {"sites": {"Rb": {"Vzz_1e21_V_per_m2": -5.42, "asymmetry": 0.56, "Vzz_axis": "along a (towards a neighbouring S)", "isotope": "87Rb", "quadrupole_coupling_size_MHz": 17.5, "highest_NQR_line_MHz": 9.2}, "Np": {"Vzz_1e21_V_per_m2": null}, "S1": {"Vzz_1e21_V_per_m2": -5.58, "asymmetry": 0.0, "isotope": "33S", "quadrupole_coupling_size_MHz": 9.36, "highest_NQR_line_MHz": 4.68}, "S2": {"Vzz_1e21_V_per_m2": 2.97, "asymmetry": 0.81, "isotope": "33S", "quadrupole_coupling_size_MHz": 4.99, "highest_NQR_line_MHz": 2.75}}}, "ground_state": {"method": "r²SCAN+rVV10", "program": "dft", "energy_above_hull_meV_per_atom": 38, "magnetic_order": "ferromagnetic", "kind_of_order_is_decided_in_this_method": false}, "notes_on_the_results": {"notes": ["In 10²¹ V/m², Vzz comes out as −14.2 (asymmetry 0.18) at Np. That isn't given as a value, since the f shell may be partly filled, and this calculation can't be relied on for which of its orbitals are filled.", "At S1 and S2, a coarser mesh of k-points may change the gradient by up to a quarter, or by 0.04 × 10²¹ V/m² where it is small.", "Where the asymmetry is near 1, Vzz's sign and axis say little.", "The remaining notes are on the crystal's structure and ground state.", "The magnetic order is undecided, since the lowest states are too close to rank with confidence.", "The ground state's bands, in r²SCAN+rVV10, touch or overlap only slightly, and that functional can close a real gap."]}, "run_times": {"this_property": ["r²SCAN+rVV10 single point with electric field gradients, 2 runs (18 atoms, spin-polarised): 63 s (200 k-points) and 1.8 min (400 k-points) on 16 vCPUs (AMD EPYC)."]}}